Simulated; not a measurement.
{"material": "amorphous Ga₀.₉B₀.₁O₁.₅ on 4H-SiC", "family": "amorphous insulators on GaN and silicon carbide", "design": {"channel": "4H-SiC", "host": "Ga", "guest": "B", "share": 0.1, "nitrogen": 0}, "what": "one periodic stack of amorphous Ga₀.₉B₀.₁O₁.₅ and 4H-SiC(0001), with two interfaces", "formula": "Ga43B5C120H24O84Si120", "method": "Quenched from the melt with the learned potential PET-MAD, and partly relaxed in r²SCAN with the channel's inner planes held. The barriers use this stack's line-up, HSE06 edges for the channel, and dielectric-dependent PBE0 edges for the vibrating glass. The channel is two mirrored halves, whose backs are capped with hydrogen and face each other across a gap.", "check_against_measurements": {"summary": "Barriers for holes were compared with 18 photoemission values from three groups, mostly of simple oxides on GaN. A change of insulator within one group's values was 0.63 eV off, against 1.03 eV for predicting no change, but among the metal oxides alone it was hardly better than predicting no change. Barriers for electrons failed the same check (1.6 eV off, no better than no change), and oxynitrides, the interface's own dipole and the other properties are unchecked.", "properties": {"barrier for holes": {"bar": "missed, with an error in a change of 0.63 eV, where 0.5 was allowed and predicting no change gives 1.03", "least_change_taken_as_resolved": "0.65 eV"}}, "failed": {"barrier for electrons": "an error in a change of 1.63 eV, against a bar of 0.50 and 1.60 for predicting no change"}}, "known_limit": "Against 12 measured cases on GaN and SiC, ten of this method's conduction edges were within about 0.8 eV, as often high as low. MgO's was about 3 eV too low, and that of an oxide of Al and Ti 1.5 eV too high. So a change in the barrier for electrons between insulators was no better than predicting none.", "caveats": ["By our own rule, a cell is partly crystallised if its cations' strongest Bragg peak is over half a perfect crystal's. Glassy ones have 0.15 to 0.4 of it, and some lie between.", "The hybrid's gaps of these glasses can miss those of real films by about 2 eV either way. Silica's is 9.9 eV against a measured 8.9 (Afanas'ev and Stesmans, 2000), and MgO's barriers on GaN are 2.3 eV for holes and 0.1 for electrons, against a measured 1.2 and 2.8 (Supardan and colleagues, 2019)."], "quench_ps": 14.4, "partly_crystallised": false, "strongest_bragg_peak_of_the_cations": 0.261, "barriers_ev": {"electrons": -0.778, "holes": 2.768}, "r2scan_gap_at_one_k_point_ev": 1.748, "largest_force_left_ev_angstrom": 0.072, "structure_from_learned_potential": {"lattice_angstrom": [[9.228, 5.328, 0.0], [-9.228, 5.328, 0.0], [0.0, 0.0, 46.603]], "sites_fractional": [["Si", 0.9988, 0.5074, 0.5883], ["Si", 0.1694, 0.8375, 0.587], ["Si", 0.0032, 0.0078, 0.5892], ["Si", 0.169, 0.3363, 0.5878], ["Si", 0.3322, 0.6659, 0.5864], ["Si", 0.3347, 0.1668, 0.5877], ["Si", 0.4987, 0.5032, 0.5869], ["Si", 0.6697, 0.8377, 0.588], ["Si", 0.4999, 0.0016, 0.5887], ["Si", 0.6692, 0.3364, 0.5889], ["Si", 0.8331, 0.6709, 0.5874], ["Si", 0.8325, 0.1684, 0.5889], ["C", 0.1666, 0.6692, 0.5739], ["C", 0.336, 0.0024, 0.5741], ["C", 0.1695, 0.1705, 0.5742], ["C", 0.3326, 0.5009, 0.5733], ["C", 0.5011, 0.8353, 0.575], ["C", 0.5011, 0.3355, 0.5752], ["C", 0.6668, 0.6705, 0.5742], ["C", 0.8349, 0.003, 0.5747], ["C", 0.6658, 0.168, 0.5749], ["C", 0.8331, 0.5035, 0.5742], ["C", 0.0016, 0.8381, 0.5752], ["C", 0.0004, 0.3378, 0.5761], ["Si", 0.1662, 0.6667, 0.5337], ["Si", 0.3341, 0.0005, 0.5339], ["Si", 0.167, 0.1672, 0.5341], ["Si", 0.3329, 0.4997, 0.5335], ["Si", 0.5005, 0.8341, 0.5342], ["Si", 0.5002, 0.3335, 0.5344], ["Si", 0.6668, 0.6676, 0.5339], ["Si", 0.8336, 0.0004, 0.5343], ["Si", 0.6663, 0.1667, 0.5344], ["Si", 0.8332, 0.5003, 0.534], ["Si", 0.0002, 0.8344, 0.5344], ["Si", 0.9998, 0.334, 0.5347], ["C", 0.1667, 0.5, 0.5206], ["C", 0.3333, 0.8333, 0.5206], ["C", 0.1667, 1.0, 0.5206], ["C", 0.3333, 0.3333, 0.5206], ["C", 0.5, 0.6667, 0.5206], ["C", 0.5, 0.1667, 0.5206], ["C", 0.6667, 0.5, 0.5206], ["C", 0.8333, 0.8333, 0.5206], ["C", 0.6667, 1.0, 0.5206], ["C", 0.8333, 0.3333, 0.5206], ["C", 0.0, 0.6667, 0.5206], ["C", 0.0, 0.1667, 0.5206], ["Si", 0.1667, 0.5, 0.48], ["Si", 0.3333, 0.8333, 0.48], ["Si", 0.1667, 1.0, 0.48], ["Si", 0.3333, 0.3333, 0.48], ["Si", 0.5, 0.6667, 0.48], ["Si", 0.5, 0.1667, 0.48], ["Si", 0.6667, 0.5, 0.48], ["Si", 0.8333, 0.8333, 0.48], ["Si", 0.6667, 1.0, 0.48], ["Si", 0.8333, 0.3333, 0.48], ["Si", 0.0, 0.6667, 0.48], ["Si", 0.0, 0.1667, 0.48], ["C", 0.1667, 0.6667, 0.4665], ["C", 0.3333, 0.0, 0.4665], ["C", 0.1667, 0.1667, 0.4665], ["C", 0.3333, 0.5, 0.4665], ["C", 0.5, 0.8333, 0.4665], ["C", 0.5, 0.3333, 0.4665], ["C", 0.6667, 0.6667, 0.4665], ["C", 0.8333, 0.0, 0.4665], ["C", 0.6667, 0.1667, 0.4665], ["C", 0.8333, 0.5, 0.4665], ["C", 0.0, 0.8333, 0.4665], ["C", 0.0, 0.3333, 0.4665], ["Si", 0.1667, 0.6667, 0.4259], ["Si", 0.3333, 0.0, 0.4259], ["Si", 0.1667, 0.1667, 0.4259], ["Si", 0.3333, 0.5, 0.4259], ["Si", 0.5, 0.8333, 0.4259], ["Si", 0.5, 0.3333, 0.4259], ["Si", 0.6667, 0.6667, 0.4259], ["Si", 0.8333, 0.0, 0.4259], ["Si", 0.6667, 0.1667, 0.4259], ["Si", 0.8333, 0.5, 0.4259], ["Si", 0.0, 0.8333, 0.4259], ["Si", 0.0, 0.3333, 0.4259], ["C", 1.0, 0.5, 0.4126], ["C", 0.1667, 0.8333, 0.4126], ["C", 0.0, 0.0, 0.4126], ["C", 0.1667, 0.3333, 0.4126], ["C", 0.3333, 0.6667, 0.4126], ["C", 0.3333, 0.1667, 0.4126], ["C", 0.5, 0.5, 0.4126], ["C", 0.6667, 0.8333, 0.4126], ["C", 0.5, 1.0, 0.4126], ["C", 0.6667, 0.3333, 0.4126], ["C", 0.8333, 0.6667, 0.4126], ["C", 0.8333, 0.1667, 0.4126], ["Si", 1.0, 0.5, 0.3719], ["Si", 0.1667, 0.8333, 0.3719], ["Si", 0.0, 0.0, 0.3719], ["Si", 0.1667, 0.3333, 0.3719], ["Si", 0.3333, 0.6667, 0.3719], ["Si", 0.3333, 0.1667, 0.3719], ["Si", 0.5, 0.5, 0.3719], ["Si", 0.6667, 0.8333, 0.3719], ["Si", 0.5, 1.0, 0.3719], ["Si", 0.6667, 0.3333, 0.3719], ["Si", 0.8333, 0.6667, 0.3719], ["Si", 0.8333, 0.1667, 0.3719], ["C", 0.1667, 0.6667, 0.3584], ["C", 0.3333, 0.0, 0.3584], ["C", 0.1667, 0.1667, 0.3584], ["C", 0.3333, 0.5, 0.3584], ["C", 0.5, 0.8333, 0.3584], ["C", 0.5, 0.3333, 0.3584], ["C", 0.6667, 0.6667, 0.3584], ["C", 0.8333, 0.0, 0.3584], ["C", 0.6667, 0.1667, 0.3584], ["C", 0.8333, 0.5, 0.3584], ["C", 0.0, 0.8333, 0.3584], ["C", 0.0, 0.3333, 0.3584], ["H", 0.1667, 0.6667, 0.3354], ["H", 0.3333, 0.0, 0.3354], ["H", 0.1667, 0.1667, 0.3354], ["H", 0.3333, 0.5, 0.3354], ["H", 0.5, 0.8333, 0.3354], ["H", 0.5, 0.3333, 0.3354], ["H", 0.6667, 0.6667, 0.3354], ["H", 0.8333, 0.0, 0.3354], ["H", 0.6667, 0.1667, 0.3354], ["H", 0.8333, 0.5, 0.3354], ["H", 0.0, 0.8333, 0.3354], ["H", 0.0, 0.3333, 0.3354], ["Si", 0.0002, 0.496, 0.0008], ["Si", 0.1681, 0.8336, 0.0006], ["Si", 0.0003, 0.0018, 0.0029], ["Si", 0.1665, 0.3318, 0.0013], ["Si", 0.3327, 0.6639, 0.0], ["Si", 0.3334, 0.167, 0.0009], ["Si", 0.4996, 0.4969, 0.9996], ["Si", 0.667, 0.8322, 0.9995], ["Si", 0.5005, 0.0018, 0.9995], ["Si", 0.6623, 0.3308, 0.9995], ["Si", 0.8361, 0.6687, 0.9989], ["Si", 0.8345, 0.1682, 0.999], ["C", 0.1669, 0.6653, 0.0138], ["C", 0.3342, 0.0005, 0.0136], ["C", 0.1677, 0.1674, 0.0147], ["C", 0.3341, 0.4996, 0.0135], ["C", 0.4991, 0.8325, 0.0125], ["C", 0.4986, 0.3326, 0.0143], ["C", 0.667, 0.6651, 0.0128], ["C", 0.8313, 1.0, 0.0137], ["C", 0.6673, 0.1662, 0.0131], ["C", 0.8334, 0.4996, 0.0123], ["C", 0.001, 0.8336, 0.014], ["C", 0.0002, 0.3315, 0.0142], ["Si", 0.1668, 0.6663, 0.0541], ["Si", 0.3338, 0.0003, 0.054], ["Si", 0.1671, 0.1671, 0.0547], ["Si", 0.3336, 0.5001, 0.054], ["Si", 0.4999, 0.8332, 0.0536], ["Si", 0.4999, 0.3334, 0.0541], ["Si", 0.6668, 0.6662, 0.0535], ["Si", 0.8324, 0.0, 0.054], ["Si", 0.6668, 0.1665, 0.0536], ["Si", 0.8331, 0.5, 0.0534], ["Si", 0.9999, 0.8329, 0.0542], ["Si", 0.9997, 0.3328, 0.0543], ["C", 0.1667, 0.5, 0.0674], ["C", 0.3333, 0.8333, 0.0674], ["C", 0.1667, 1.0, 0.0674], ["C", 0.3333, 0.3333, 0.0674], ["C", 0.5, 0.6667, 0.0674], ["C", 0.5, 0.1667, 0.0674], ["C", 0.6667, 0.5, 0.0674], ["C", 0.8333, 0.8333, 0.0674], ["C", 0.6667, 1.0, 0.0674], ["C", 0.8333, 0.3333, 0.0674], ["C", 0.0, 0.6667, 0.0674], ["C", 0.0, 0.1667, 0.0674], ["Si", 0.1667, 0.5, 0.1081], ["Si", 0.3333, 0.8333, 0.1081], ["Si", 0.1667, 1.0, 0.1081], ["Si", 0.3333, 0.3333, 0.1081], ["Si", 0.5, 0.6667, 0.1081], ["Si", 0.5, 0.1667, 0.1081], ["Si", 0.6667, 0.5, 0.1081], ["Si", 0.8333, 0.8333, 0.1081], ["Si", 0.6667, 1.0, 0.1081], ["Si", 0.8333, 0.3333, 0.1081], ["Si", 0.0, 0.6667, 0.1081], ["Si", 0.0, 0.1667, 0.1081], ["C", 0.1667, 0.6667, 0.1216], ["C", 0.3333, 0.0, 0.1216], ["C", 0.1667, 0.1667, 0.1216], ["C", 0.3333, 0.5, 0.1216], ["C", 0.5, 0.8333, 0.1216], ["C", 0.5, 0.3333, 0.1216], ["C", 0.6667, 0.6667, 0.1216], ["C", 0.8333, 0.0, 0.1216], ["C", 0.6667, 0.1667, 0.1216], ["C", 0.8333, 0.5, 0.1216], ["C", 0.0, 0.8333, 0.1216], ["C", 0.0, 0.3333, 0.1216], ["Si", 0.1667, 0.6667, 0.1621], ["Si", 0.3333, 0.0, 0.1621], ["Si", 0.1667, 0.1667, 0.1621], ["Si", 0.3333, 0.5, 0.1621], ["Si", 0.5, 0.8333, 0.1621], ["Si", 0.5, 0.3333, 0.1621], ["Si", 0.6667, 0.6667, 0.1621], ["Si", 0.8333, 0.0, 0.1621], ["Si", 0.6667, 0.1667, 0.1621], ["Si", 0.8333, 0.5, 0.1621], ["Si", 0.0, 0.8333, 0.1621], ["Si", 0.0, 0.3333, 0.1621], ["C", 1.0, 0.5, 0.1755], ["C", 0.1667, 0.8333, 0.1755], ["C", 0.0, 0.0, 0.1755], ["C", 0.1667, 0.3333, 0.1755], ["C", 0.3333, 0.6667, 0.1755], ["C", 0.3333, 0.1667, 0.1755], ["C", 0.5, 0.5, 0.1755], ["C", 0.6667, 0.8333, 0.1755], ["C", 0.5, 1.0, 0.1755], ["C", 0.6667, 0.3333, 0.1755], ["C", 0.8333, 0.6667, 0.1755], ["C", 0.8333, 0.1667, 0.1755], ["Si", 1.0, 0.5, 0.2161], ["Si", 0.1667, 0.8333, 0.2161], ["Si", 0.0, 0.0, 0.2161], ["Si", 0.1667, 0.3333, 0.2161], ["Si", 0.3333, 0.6667, 0.2161], ["Si", 0.3333, 0.1667, 0.2161], ["Si", 0.5, 0.5, 0.2161], ["Si", 0.6667, 0.8333, 0.2161], ["Si", 0.5, 1.0, 0.2161], ["Si", 0.6667, 0.3333, 0.2161], ["Si", 0.8333, 0.6667, 0.2161], ["Si", 0.8333, 0.1667, 0.2161], ["C", 0.1667, 0.6667, 0.2296], ["C", 0.3333, 0.0, 0.2296], ["C", 0.1667, 0.1667, 0.2296], ["C", 0.3333, 0.5, 0.2296], ["C", 0.5, 0.8333, 0.2296], ["C", 0.5, 0.3333, 0.2296], ["C", 0.6667, 0.6667, 0.2296], ["C", 0.8333, 0.0, 0.2296], ["C", 0.6667, 0.1667, 0.2296], ["C", 0.8333, 0.5, 0.2296], ["C", 0.0, 0.8333, 0.2296], ["C", 0.0, 0.3333, 0.2296], ["H", 0.1667, 0.6667, 0.2526], ["H", 0.3333, 0.0, 0.2526], ["H", 0.1667, 0.1667, 0.2526], ["H", 0.3333, 0.5, 0.2526], ["H", 0.5, 0.8333, 0.2526], ["H", 0.5, 0.3333, 0.2526], ["H", 0.6667, 0.6667, 0.2526], ["H", 0.8333, 0.0, 0.2526], ["H", 0.6667, 0.1667, 0.2526], ["H", 0.8333, 0.5, 0.2526], ["H", 0.0, 0.8333, 0.2526], ["H", 0.0, 0.3333, 0.2526], ["Ga", 0.1664, 0.1487, 0.9437], ["O", 0.4867, 0.6583, 0.666], ["Ga", 0.9895, 0.3154, 0.9411], ["O", 0.678, 0.833, 0.9649], ["Ga", 0.6163, 0.3993, 0.847], ["O", 0.3295, 0.3141, 0.9219], ["O", 0.1911, 0.0125, 0.8168], ["O", 0.5808, 0.3612, 0.76], ["O", 0.1091, 0.6808, 0.9122], ["O", 0.1808, 0.5376, 0.668], ["O", 0.113, 0.6214, 0.7251], ["Ga", 0.1584, 0.6649, 0.9492], ["O", 0.3564, 0.5508, 0.7251], ["Ga", 0.7846, 0.9954, 0.7789], ["O", 0.3047, 0.9207, 0.8793], ["O", 0.9968, 0.5367, 0.6238], ["O", 0.8797, 0.6828, 0.7271], ["Ga", 0.2639, 0.1794, 0.8398], ["Ga", 0.8233, 0.8222, 0.7322], ["O", 0.1706, 0.4563, 0.9188], ["O", 0.8961, 0.393, 0.9134], ["Ga", 0.0375, 0.4761, 0.6952], ["O", 0.1387, 0.1339, 0.8711], ["O", 0.8371, 0.5068, 0.8458], ["Ga", 0.486, 0.0988, 0.8812], ["O", 0.3185, 0.4384, 0.8683], ["B", 0.6607, 0.4, 0.7847], ["O", 0.085, 0.9606, 0.9214], ["O", 0.8218, 0.0198, 0.8647], ["O", 0.0492, 0.3121, 0.7043], ["O", 0.6725, 0.8418, 0.6243], ["O", 0.3267, 0.149, 0.6231], ["O", 0.5924, 0.4035, 0.809], ["O", 0.641, 0.5675, 0.8649], ["O", 0.6635, 0.3973, 0.9116], ["O", 0.455, 0.1174, 0.6778], ["O", 0.4563, 0.8533, 0.7144], ["O", 0.7674, 0.2288, 0.8266], ["O", 0.3181, 0.3354, 0.6671], ["Ga", 0.0927, 0.2663, 0.7928], ["O", 0.9617, 0.0732, 0.7998], ["O", 0.6451, 0.9439, 0.8063], ["O", 0.4973, 0.9959, 0.6246], ["O", 0.8089, 0.8404, 0.7704], ["Ga", 0.8266, 0.1952, 0.8625], ["O", 0.0604, 0.4161, 0.809], ["O", 0.8817, 0.4921, 0.6817], ["O", 0.0271, 0.1732, 0.918], ["O", 0.5737, 0.1637, 0.7337], ["Ga", 0.6198, 0.83, 0.928], ["O", 0.2905, 0.2201, 0.7184], ["O", 0.5104, 0.7462, 0.8538], ["O", 0.6859, 0.5478, 0.6655], ["Ga", 0.6408, 0.6655, 0.6438], ["O", 0.1116, 0.2726, 0.7545], ["O", 0.1719, 0.8249, 0.9658], ["O", 0.642, 0.3221, 0.9656], ["O", 0.1837, 0.338, 0.6232], ["Ga", 0.1854, 0.4458, 0.8411], ["O", 0.2561, 0.8191, 0.6704], ["Ga", 0.7509, 0.5546, 0.7014], ["Ga", 0.0755, 0.515, 0.8911], ["O", 0.9733, 0.8205, 0.8755], ["Ga", 0.1775, 0.1717, 0.6429], ["Ga", 0.958, 0.9942, 0.8888], ["B", 0.583, 0.293, 0.7357], ["B", 0.7522, 0.3465, 0.905], ["O", 0.188, 0.8962, 0.7274], ["O", 0.2034, 0.6148, 0.8599], ["O", 0.1765, 0.0362, 0.6698], ["Ga", 0.3236, 0.5004, 0.6482], ["Ga", 0.4944, 0.6987, 0.7046], ["O", 0.4857, 0.4834, 0.9645], ["Ga", 0.8897, 0.4232, 0.8144], ["Ga", 0.1336, 0.8532, 0.8971], ["O", 0.1662, 0.3256, 0.9656], ["O", 0.822, 0.159, 0.6233], ["O", 0.7013, 0.2335, 0.8844], ["Ga", 0.3561, 0.8114, 0.853], ["O", 0.4916, 0.5184, 0.6216], ["O", 0.2366, 0.3186, 0.8196], ["O", 0.0175, 0.4913, 0.9655], ["Ga", 0.4924, 0.5978, 0.8771], ["Ga", 0.1791, 0.6741, 0.6424], ["O", 0.4307, 0.0821, 0.8021], ["O", 0.7822, 0.0911, 0.7477], ["Ga", 0.5064, 0.3054, 0.939], ["B", 0.2995, 0.9713, 0.8121], ["Ga", 0.9495, 0.1618, 0.7292], ["O", 0.1866, 0.8386, 0.622], ["O", 0.6723, 0.7174, 0.7097], ["Ga", 0.5819, 0.0736, 0.8167], ["O", 0.8209, 0.8052, 0.8274], ["O", 0.3153, 0.6482, 0.6213], ["Ga", 0.1859, 0.3, 0.8936], ["O", 0.85, 0.6858, 0.964], ["O", 0.8038, 0.4361, 0.7824], ["Ga", 0.2642, 0.7915, 0.7088], ["O", 0.0294, 0.7724, 0.7835], ["O", 0.5549, 0.9524, 0.9182], ["O", 0.8456, 0.1822, 0.9644], ["O", 0.3271, 0.17, 0.9656], ["Ga", 0.8145, 0.5033, 0.6436], ["O", 0.5375, 0.0014, 0.8538], ["O", 0.3206, 0.6489, 0.9637], ["O", 0.7996, 0.8651, 0.9139], ["Ga", 0.837, 0.681, 0.8529], ["Ga", 0.1534, 0.0289, 0.7088], ["Ga", 0.6937, 0.8744, 0.8391], ["O", 0.2806, 0.8408, 0.8198], ["Ga", 0.6697, 0.0145, 0.6423], ["Ga", 0.3468, 0.4963, 0.9412], ["O", 0.4984, 0.0027, 0.9647], ["Ga", 0.3167, 0.9945, 0.6493], ["O", 0.0068, 0.0126, 0.9677], ["O", 0.0157, 0.0302, 0.6235], ["Ga", 0.5624, 0.0555, 0.7024], ["Ga", 0.0437, 0.7247, 0.7476], ["Ga", 0.9728, 0.8943, 0.7984], ["O", 0.4859, 0.6424, 0.9152], ["B", 0.5097, 0.0239, 0.9359], ["O", 0.6821, 0.3451, 0.6235], ["O", 0.5919, 0.3736, 0.7105], ["O", 0.9737, 0.0026, 0.7196], ["O", 0.4484, 0.2305, 0.8584], ["Ga", 0.4251, 0.2711, 0.6871], ["O", 0.0228, 0.3391, 0.868], ["O", 0.6915, 0.0392, 0.6802], ["O", 0.8175, 0.6667, 0.6224], ["Ga", 0.9031, 0.8494, 0.9441], ["O", 0.469, 0.1149, 0.9221], ["Ga", 0.2391, 0.3639, 0.7233]]}, "structure_after_r2scan": {"lattice_angstrom": [[9.228, 5.328, 0.0], [-9.228, 5.328, 0.0], [0.0, 0.0, 46.603]], "sites_fractional": [["Si", 0.9975, 0.5058, 0.5881], ["Si", 0.1679, 0.8358, 0.5868], ["Si", 0.0015, 0.0059, 0.589], ["Si", 0.1679, 0.3348, 0.5876], ["Si", 0.3309, 0.6645, 0.5864], ["Si", 0.3333, 0.1654, 0.5875], ["Si", 0.4975, 0.5017, 0.5868], ["Si", 0.6682, 0.8361, 0.5878], ["Si", 0.4985, 0.0003, 0.5885], ["Si", 0.6678, 0.335, 0.5888], ["Si", 0.8316, 0.6695, 0.5872], ["Si", 0.8311, 0.1668, 0.5888], ["C", 0.1656, 0.6679, 0.5738], ["C", 0.3345, 0.0012, 0.5741], ["C", 0.1682, 0.169, 0.5742], ["C", 0.3317, 0.4998, 0.5733], ["C", 0.4997, 0.8339, 0.5751], ["C", 0.4998, 0.3342, 0.5753], ["C", 0.6655, 0.669, 0.5742], ["C", 0.8336, 0.0017, 0.5746], ["C", 0.6648, 0.167, 0.5749], ["C", 0.832, 0.5023, 0.5742], ["C", 0.0002, 0.8366, 0.5752], ["C", 0.9993, 0.3364, 0.5762], ["Si", 0.166, 0.6665, 0.5337], ["Si", 0.334, 0.0004, 0.5338], ["Si", 0.1669, 0.167, 0.534], ["Si", 0.3328, 0.4995, 0.5335], ["Si", 0.5003, 0.8337, 0.5342], ["Si", 0.4999, 0.3332, 0.5344], ["Si", 0.6665, 0.6674, 0.5338], ["Si", 0.8334, 0.0001, 0.5343], ["Si", 0.6661, 0.1665, 0.5344], ["Si", 0.8331, 0.5001, 0.534], ["Si", 0.9999, 0.8341, 0.5343], ["Si", 0.9996, 0.3338, 0.5347], ["C", 0.1667, 0.5, 0.5206], ["C", 0.3333, 0.8333, 0.5206], ["C", 0.1667, 1.0, 0.5206], ["C", 0.3333, 0.3333, 0.5206], ["C", 0.5, 0.6667, 0.5206], ["C", 0.5, 0.1667, 0.5206], ["C", 0.6667, 0.5, 0.5206], ["C", 0.8333, 0.8333, 0.5206], ["C", 0.6667, 1.0, 0.5206], ["C", 0.8333, 0.3333, 0.5206], ["C", 0.0, 0.6667, 0.5206], ["C", 0.0, 0.1667, 0.5206], ["Si", 0.1667, 0.5, 0.48], ["Si", 0.3333, 0.8333, 0.48], ["Si", 0.1667, 1.0, 0.48], ["Si", 0.3333, 0.3333, 0.48], ["Si", 0.5, 0.6667, 0.48], ["Si", 0.5, 0.1667, 0.48], ["Si", 0.6667, 0.5, 0.48], ["Si", 0.8333, 0.8333, 0.48], ["Si", 0.6667, 1.0, 0.48], ["Si", 0.8333, 0.3333, 0.48], ["Si", 0.0, 0.6667, 0.48], ["Si", 0.0, 0.1667, 0.48], ["C", 0.1667, 0.6667, 0.4665], ["C", 0.3333, 0.0, 0.4665], ["C", 0.1667, 0.1667, 0.4665], ["C", 0.3333, 0.5, 0.4665], ["C", 0.5, 0.8333, 0.4665], ["C", 0.5, 0.3333, 0.4665], ["C", 0.6667, 0.6667, 0.4665], ["C", 0.8333, 0.0, 0.4665], ["C", 0.6667, 0.1667, 0.4665], ["C", 0.8333, 0.5, 0.4665], ["C", 0.0, 0.8333, 0.4665], ["C", 0.0, 0.3333, 0.4665], ["Si", 0.1667, 0.6667, 0.4259], ["Si", 0.3333, 0.0, 0.4259], ["Si", 0.1667, 0.1667, 0.4259], ["Si", 0.3333, 0.5, 0.4259], ["Si", 0.5, 0.8333, 0.4259], ["Si", 0.5, 0.3333, 0.4259], ["Si", 0.6667, 0.6667, 0.4259], ["Si", 0.8333, 0.0, 0.4259], ["Si", 0.6667, 0.1667, 0.4259], ["Si", 0.8333, 0.5, 0.4259], ["Si", 0.0, 0.8333, 0.4259], ["Si", 0.0, 0.3333, 0.4259], ["C", 1.0, 0.5, 0.4126], ["C", 0.1667, 0.8333, 0.4126], ["C", 0.0, 0.0, 0.4126], ["C", 0.1667, 0.3333, 0.4126], ["C", 0.3333, 0.6667, 0.4126], ["C", 0.3333, 0.1667, 0.4126], ["C", 0.5, 0.5, 0.4126], ["C", 0.6667, 0.8333, 0.4126], ["C", 0.5, 1.0, 0.4126], ["C", 0.6667, 0.3333, 0.4126], ["C", 0.8333, 0.6667, 0.4126], ["C", 0.8333, 0.1667, 0.4126], ["Si", 1.0, 0.5, 0.3719], ["Si", 0.1667, 0.8333, 0.3719], ["Si", 0.0, 0.0, 0.3719], ["Si", 0.1667, 0.3333, 0.3719], ["Si", 0.3333, 0.6667, 0.3719], ["Si", 0.3333, 0.1667, 0.3719], ["Si", 0.5, 0.5, 0.3719], ["Si", 0.6667, 0.8333, 0.3719], ["Si", 0.5, 1.0, 0.3719], ["Si", 0.6667, 0.3333, 0.3719], ["Si", 0.8333, 0.6667, 0.3719], ["Si", 0.8333, 0.1667, 0.3719], ["C", 0.1667, 0.6667, 0.3584], ["C", 0.3333, 0.0, 0.3584], ["C", 0.1667, 0.1667, 0.3584], ["C", 0.3333, 0.5, 0.3584], ["C", 0.5, 0.8333, 0.3584], ["C", 0.5, 0.3333, 0.3584], ["C", 0.6667, 0.6667, 0.3584], ["C", 0.8333, 0.0, 0.3584], ["C", 0.6667, 0.1667, 0.3584], ["C", 0.8333, 0.5, 0.3584], ["C", 0.0, 0.8333, 0.3584], ["C", 0.0, 0.3333, 0.3584], ["H", 0.1667, 0.6667, 0.3354], ["H", 0.3333, 0.0, 0.3354], ["H", 0.1667, 0.1667, 0.3354], ["H", 0.3333, 0.5, 0.3354], ["H", 0.5, 0.8333, 0.3354], ["H", 0.5, 0.3333, 0.3354], ["H", 0.6667, 0.6667, 0.3354], ["H", 0.8333, 0.0, 0.3354], ["H", 0.6667, 0.1667, 0.3354], ["H", 0.8333, 0.5, 0.3354], ["H", 0.0, 0.8333, 0.3354], ["H", 0.0, 0.3333, 0.3354], ["Si", 0.9997, 0.4943, 0.0008], ["Si", 0.1679, 0.8322, 0.0006], ["Si", 1.0, 0.0002, 0.0029], ["Si", 0.1662, 0.3302, 0.0014], ["Si", 0.3329, 0.6627, 0.0002], ["Si", 0.3335, 0.1651, 0.0011], ["Si", 0.4997, 0.4956, 0.9998], ["Si", 0.6678, 0.831, 0.9997], ["Si", 0.5006, 0.0001, 0.9998], ["Si", 0.6621, 0.3293, 0.9995], ["Si", 0.8358, 0.6667, 0.999], ["Si", 0.8341, 0.1666, 0.9991], ["C", 0.1667, 0.6639, 0.0136], ["C", 0.3342, 0.9989, 0.0135], ["C", 0.1676, 0.1658, 0.0146], ["C", 0.3339, 0.4982, 0.0134], ["C", 0.4996, 0.8313, 0.0123], ["C", 0.4988, 0.3315, 0.0142], ["C", 0.6669, 0.6638, 0.0128], ["C", 0.8315, 0.9988, 0.0137], ["C", 0.6671, 0.165, 0.0131], ["C", 0.8331, 0.4978, 0.0122], ["C", 0.0011, 0.8325, 0.0139], ["C", 0.0001, 0.3303, 0.0141], ["Si", 0.1667, 0.6661, 0.0541], ["Si", 0.3337, 1.0, 0.054], ["Si", 0.1671, 0.1668, 0.0547], ["Si", 0.3335, 0.4998, 0.0541], ["Si", 0.4999, 0.8329, 0.0536], ["Si", 0.4999, 0.3331, 0.0542], ["Si", 0.6668, 0.6659, 0.0536], ["Si", 0.8323, 0.9998, 0.0541], ["Si", 0.6668, 0.1663, 0.0536], ["Si", 0.833, 0.4996, 0.0534], ["Si", 1.0, 0.8327, 0.0542], ["Si", 0.9997, 0.3325, 0.0543], ["C", 0.1667, 0.5, 0.0674], ["C", 0.3333, 0.8333, 0.0674], ["C", 0.1667, 1.0, 0.0674], ["C", 0.3333, 0.3333, 0.0674], ["C", 0.5, 0.6667, 0.0674], ["C", 0.5, 0.1667, 0.0674], ["C", 0.6667, 0.5, 0.0674], ["C", 0.8333, 0.8333, 0.0674], ["C", 0.6667, 1.0, 0.0674], ["C", 0.8333, 0.3333, 0.0674], ["C", 0.0, 0.6667, 0.0674], ["C", 0.0, 0.1667, 0.0674], ["Si", 0.1667, 0.5, 0.1081], ["Si", 0.3333, 0.8333, 0.1081], ["Si", 0.1667, 1.0, 0.1081], ["Si", 0.3333, 0.3333, 0.1081], ["Si", 0.5, 0.6667, 0.1081], ["Si", 0.5, 0.1667, 0.1081], ["Si", 0.6667, 0.5, 0.1081], ["Si", 0.8333, 0.8333, 0.1081], ["Si", 0.6667, 1.0, 0.1081], ["Si", 0.8333, 0.3333, 0.1081], ["Si", 0.0, 0.6667, 0.1081], ["Si", 0.0, 0.1667, 0.1081], ["C", 0.1667, 0.6667, 0.1216], ["C", 0.3333, 0.0, 0.1216], ["C", 0.1667, 0.1667, 0.1216], ["C", 0.3333, 0.5, 0.1216], ["C", 0.5, 0.8333, 0.1216], ["C", 0.5, 0.3333, 0.1216], ["C", 0.6667, 0.6667, 0.1216], ["C", 0.8333, 0.0, 0.1216], ["C", 0.6667, 0.1667, 0.1216], ["C", 0.8333, 0.5, 0.1216], ["C", 0.0, 0.8333, 0.1216], ["C", 0.0, 0.3333, 0.1216], ["Si", 0.1667, 0.6667, 0.1621], ["Si", 0.3333, 0.0, 0.1621], ["Si", 0.1667, 0.1667, 0.1621], ["Si", 0.3333, 0.5, 0.1621], ["Si", 0.5, 0.8333, 0.1621], ["Si", 0.5, 0.3333, 0.1621], ["Si", 0.6667, 0.6667, 0.1621], ["Si", 0.8333, 0.0, 0.1621], ["Si", 0.6667, 0.1667, 0.1621], ["Si", 0.8333, 0.5, 0.1621], ["Si", 0.0, 0.8333, 0.1621], ["Si", 0.0, 0.3333, 0.1621], ["C", 1.0, 0.5, 0.1755], ["C", 0.1667, 0.8333, 0.1755], ["C", 0.0, 0.0, 0.1755], ["C", 0.1667, 0.3333, 0.1755], ["C", 0.3333, 0.6667, 0.1755], ["C", 0.3333, 0.1667, 0.1755], ["C", 0.5, 0.5, 0.1755], ["C", 0.6667, 0.8333, 0.1755], ["C", 0.5, 1.0, 0.1755], ["C", 0.6667, 0.3333, 0.1755], ["C", 0.8333, 0.6667, 0.1755], ["C", 0.8333, 0.1667, 0.1755], ["Si", 1.0, 0.5, 0.2161], ["Si", 0.1667, 0.8333, 0.2161], ["Si", 0.0, 0.0, 0.2161], ["Si", 0.1667, 0.3333, 0.2161], ["Si", 0.3333, 0.6667, 0.2161], ["Si", 0.3333, 0.1667, 0.2161], ["Si", 0.5, 0.5, 0.2161], ["Si", 0.6667, 0.8333, 0.2161], ["Si", 0.5, 1.0, 0.2161], ["Si", 0.6667, 0.3333, 0.2161], ["Si", 0.8333, 0.6667, 0.2161], ["Si", 0.8333, 0.1667, 0.2161], ["C", 0.1667, 0.6667, 0.2296], ["C", 0.3333, 0.0, 0.2296], ["C", 0.1667, 0.1667, 0.2296], ["C", 0.3333, 0.5, 0.2296], ["C", 0.5, 0.8333, 0.2296], ["C", 0.5, 0.3333, 0.2296], ["C", 0.6667, 0.6667, 0.2296], ["C", 0.8333, 0.0, 0.2296], ["C", 0.6667, 0.1667, 0.2296], ["C", 0.8333, 0.5, 0.2296], ["C", 0.0, 0.8333, 0.2296], ["C", 0.0, 0.3333, 0.2296], ["H", 0.1667, 0.6667, 0.2526], ["H", 0.3333, 0.0, 0.2526], ["H", 0.1667, 0.1667, 0.2526], ["H", 0.3333, 0.5, 0.2526], ["H", 0.5, 0.8333, 0.2526], ["H", 0.5, 0.3333, 0.2526], ["H", 0.6667, 0.6667, 0.2526], ["H", 0.8333, 0.0, 0.2526], ["H", 0.6667, 0.1667, 0.2526], ["H", 0.8333, 0.5, 0.2526], ["H", 0.0, 0.8333, 0.2526], ["H", 0.0, 0.3333, 0.2526], ["Ga", 0.1657, 0.1438, 0.9442], ["O", 0.485, 0.6541, 0.6659], ["Ga", 0.9913, 0.3127, 0.9418], ["O", 0.6822, 0.8313, 0.9648], ["Ga", 0.6149, 0.3915, 0.8472], ["O", 0.3297, 0.3089, 0.922], ["O", 0.1914, 0.0029, 0.8173], ["O", 0.5828, 0.3546, 0.7599], ["O", 0.1123, 0.6759, 0.9123], ["O", 0.1784, 0.5329, 0.6679], ["O", 0.1082, 0.6124, 0.7249], ["Ga", 0.1587, 0.6629, 0.9497], ["O", 0.3517, 0.5437, 0.7247], ["Ga", 0.7837, 0.9874, 0.779], ["O", 0.3019, 0.9142, 0.8791], ["O", 0.9947, 0.5351, 0.6237], ["O", 0.8723, 0.6714, 0.7277], ["Ga", 0.263, 0.1695, 0.84], ["Ga", 0.819, 0.8131, 0.7323], ["O", 0.1712, 0.4506, 0.9186], ["O", 0.8963, 0.3883, 0.9133], ["Ga", 0.034, 0.4678, 0.6946], ["O", 0.1393, 0.1276, 0.8712], ["O", 0.8366, 0.499, 0.8461], ["Ga", 0.4847, 0.0906, 0.8817], ["O", 0.3188, 0.4313, 0.8683], ["B", 0.6616, 0.3924, 0.7847], ["O", 0.0828, 0.9552, 0.9215], ["O", 0.8239, 0.0131, 0.8646], ["O", 0.0449, 0.3038, 0.7042], ["O", 0.6703, 0.8391, 0.6242], ["O", 0.3236, 0.1462, 0.6231], ["O", 0.5934, 0.3954, 0.8091], ["O", 0.64, 0.56, 0.8649], ["O", 0.661, 0.388, 0.9113], ["O", 0.4502, 0.1107, 0.6775], ["O", 0.4507, 0.8466, 0.7139], ["O", 0.7665, 0.2208, 0.8273], ["O", 0.314, 0.3314, 0.6676], ["Ga", 0.0931, 0.2579, 0.7927], ["O", 0.9622, 0.0643, 0.7995], ["O", 0.6472, 0.9368, 0.807], ["O", 0.4947, 0.9935, 0.6245], ["O", 0.8064, 0.8317, 0.7706], ["Ga", 0.8275, 0.1878, 0.8631], ["O", 0.0588, 0.4057, 0.8094], ["O", 0.8783, 0.4849, 0.6815], ["O", 0.027, 0.1683, 0.9179], ["O", 0.569, 0.156, 0.733], ["Ga", 0.6178, 0.8233, 0.9283], ["O", 0.2865, 0.212, 0.7185], ["O", 0.5115, 0.7388, 0.8541], ["O", 0.6863, 0.5469, 0.6657], ["Ga", 0.6402, 0.6634, 0.6436], ["O", 0.1097, 0.2658, 0.7545], ["O", 0.1717, 0.8229, 0.9656], ["O", 0.6419, 0.3196, 0.9654], ["O", 0.1838, 0.3352, 0.6231], ["Ga", 0.1842, 0.4366, 0.8413], ["O", 0.251, 0.8138, 0.6703], ["Ga", 0.7494, 0.5444, 0.7011], ["Ga", 0.0767, 0.5094, 0.8914], ["O", 0.9738, 0.8139, 0.8756], ["Ga", 0.1741, 0.1676, 0.6425], ["Ga", 0.959, 0.9885, 0.8895], ["B", 0.5798, 0.2858, 0.7353], ["B", 0.7519, 0.3393, 0.9051], ["O", 0.1812, 0.8867, 0.7268], ["O", 0.204, 0.6072, 0.8599], ["O", 0.1741, 0.0327, 0.6696], ["Ga", 0.3231, 0.4971, 0.6476], ["Ga", 0.4899, 0.6929, 0.7044], ["O", 0.4851, 0.4815, 0.9645], ["Ga", 0.889, 0.4142, 0.8148], ["Ga", 0.1324, 0.8471, 0.8978], ["O", 0.1659, 0.3228, 0.9654], ["O", 0.8201, 0.1564, 0.6234], ["O", 0.7012, 0.2239, 0.8849], ["Ga", 0.3547, 0.8034, 0.8534], ["O", 0.4906, 0.5162, 0.6217], ["O", 0.2349, 0.308, 0.8199], ["O", 0.0183, 0.4887, 0.9653], ["Ga", 0.4918, 0.5902, 0.8775], ["Ga", 0.1764, 0.6699, 0.6421], ["O", 0.4311, 0.0729, 0.8024], ["O", 0.7807, 0.0847, 0.7482], ["Ga", 0.5049, 0.2994, 0.9393], ["B", 0.2995, 0.9622, 0.8124], ["Ga", 0.947, 0.154, 0.7293], ["O", 0.1851, 0.8356, 0.6218], ["O", 0.6673, 0.7141, 0.7101], ["Ga", 0.5819, 0.0647, 0.8174], ["O", 0.82, 0.7955, 0.8276], ["O", 0.3126, 0.6446, 0.6213], ["Ga", 0.1877, 0.2938, 0.8939], ["O", 0.8496, 0.6814, 0.964], ["O", 0.8047, 0.4273, 0.7826], ["Ga", 0.2583, 0.7825, 0.7083], ["O", 0.0303, 0.767, 0.7832], ["O", 0.5486, 0.9423, 0.9183], ["O", 0.8453, 0.1794, 0.9643], ["O", 0.3272, 0.1669, 0.9656], ["Ga", 0.8124, 0.5013, 0.6431], ["O", 0.5359, 0.9927, 0.8543], ["O", 0.3205, 0.6465, 0.9636], ["O", 0.7975, 0.8593, 0.9138], ["Ga", 0.8365, 0.6727, 0.8536], ["Ga", 0.1497, 0.0214, 0.7084], ["Ga", 0.6946, 0.8657, 0.8396], ["O", 0.2814, 0.8317, 0.8199], ["Ga", 0.6676, 0.0104, 0.6417], ["Ga", 0.3453, 0.4924, 0.9419], ["O", 0.4983, 0.9982, 0.9648], ["Ga", 0.314, 0.9898, 0.6485], ["O", 0.0057, 0.0101, 0.9676], ["O", 0.013, 0.0269, 0.6234], ["Ga", 0.556, 0.0473, 0.7016], ["Ga", 0.0396, 0.7157, 0.7472], ["Ga", 0.9684, 0.8833, 0.7982], ["O", 0.485, 0.6361, 0.9154], ["B", 0.5066, 0.0165, 0.9361], ["O", 0.6799, 0.3429, 0.6234], ["O", 0.5861, 0.3669, 0.7103], ["O", 0.9699, 0.994, 0.7197], ["O", 0.448, 0.2222, 0.8585], ["Ga", 0.4194, 0.2634, 0.6868], ["O", 0.0226, 0.3328, 0.8681], ["O", 0.6872, 0.0338, 0.6797], ["O", 0.8148, 0.664, 0.6224], ["Ga", 0.8974, 0.8452, 0.9449], ["O", 0.4666, 0.1078, 0.9222], ["Ga", 0.2358, 0.3567, 0.7226]]}, "definitions": "The barrier for holes is the channel's valence edge less the insulator's, and that for electrons is the insulator's conduction edge less the channel's. By our own rule, the glass's valence edge passes over one filled level for every 20 anions, which in oxides usually puts it 0.2 to 0.7 eV under the highest, and with nitrogen can put it further. Its conduction edge passes over up to as many empty levels that are spread over fewer than ten atoms.", "run_times": ["r²SCAN and HSE06 on the channel's crystal (8 atoms): 8 s on 16 vCPUs (Intel Xeon).", "melt, quench and vibrations of the glass with PET-MAD, 6 runs (125 atoms): 2,130 to 3,550 s each on 4 vCPUs (AMD EPYC).", "r²SCAN relaxation of the glass in the DFT code, 6 runs (125 atoms): 171 to 814 s each on 16 vCPUs (AMD EPYC, Intel Xeon).", "levels of the glass in the DFT code, once with HSE06 and twice with dielectric-dependent PBE0, 6 runs (125 atoms): 427 to 790 s each on 16 vCPUs (AMD EPYC, Intel Xeon).", "melt and quench of the insulator on the channel with PET-MAD, 10 runs (300 atoms): 989 to 1,889 s each on 16 vCPUs (AMD EPYC).", "r²SCAN relaxation of the stack in the DFT code, 10 runs (396 atoms): 195 to 596 s each on 16 vCPUs (AMD EPYC, Intel Xeon)."]}